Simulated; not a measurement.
{"subject": "Diffusion of one Ru adatom on Cu(111) with a quarter monolayer of C", "series": ["Adatoms on Cu(111) with a quarter monolayer of C, in which the adatom changes", "Ru adatoms on Cu(111), with a quarter monolayer of an adsorbate, in which the adsorbate changes"], "substrate": "The cell has Cu₆₄C₄ and one adatom, in 10.07 × 10.07 Å at 60°, and is 23.0 Å high. It was cut from the fcc crystal (a = 3.561 Å in r²SCAN+rVV10), with close-packed rows along x, and its lowest 32 atoms are held. The added element's arrangement is a chosen model, p(2×2) and begun in the fcc hollows, and wasn't compared with others, such as mixed, clustered or misfitted ones. The clean slab was relaxed in each semilocal method, also from one random shake, which found nothing lower by over 0.02 eV. No other reconstruction was tried, whatever the real face does.", "method": {"r²SCAN+rVV10": "Plane-wave PAW in the DFT code, with a cutoff of 450 eV (the middle of a smooth one), 3 × 3 k-points centred on Γ, Gaussian smearing of 0.15 eV extrapolated to zero, and a dipole correction. Spin is collinear, with a free moment. Each site and saddle is converged to 0.03 eV/Å on DFT's own forces, and each saddle's DFT curvature along its path is negative or nearly zero, unless a doubt says otherwise. Forces had an SCF tolerance of 1e-6 eV an atom, which is looser than the default. Each energy had the default, and the program's search for lower electronic states.", "PBEsol": "Converged in the same way at its own lattice constant (+0.1%), with a cutoff of 420 eV. Its points began at r²SCAN+rVV10's, and it had no search of its own for other sites or paths.", "RPBE": "Converged in the same way at its own lattice constant (+3.2%), with a cutoff of 420 eV. r²SCAN+rVV10's points didn't give its barriers, so it had a search of its own, from those paths.", "search": "The learned potential PET-MAD-S v1.6.0 and then PET-OMAD-S v1.0.0, corrected to this case's 164 r²SCAN+rVV10 points, proposed the structures. From 9 unlike places it found 36 sites and traced 170 paths between sites. Exchange with the surface's atoms isn't covered. Every energy here is DFT's, but which sites a saddle joins, and the stability of each point in other directions, rest on that corrected potential.", "left_out": "The energies have no zero-point or thermal part, and no spin–orbit coupling. The cell is neutral, and the surface has no defects but those named."}, "known_errors": ["No measurement on a strained, capped, alloyed or partly covered metal was compared. Against 87 measured barriers on flat faces, mostly of metals, r²SCAN+rVV10's median error is 26% (0.08 eV), more often too high than too low, which misses our mark of 20%. Between cases that share an adatom or a substrate and differ by over 0.1 eV, it has the right order in 169 of 186 pairs, with a mean error of 47% of the mean difference. The measurements have errors too, and those of different laboratories sometimes differ severalfold. On the 67 that all three have, the median errors are 25% in r²SCAN+rVV10, 26% in PBEsol and 19% in RPBE.", "Against 26 measured adsorption energies of metal atoms, nearly all on metals, r²SCAN+rVV10's median error is 26% (0.53 eV; always guessing the measured median gives 15%), and it binds too strongly in 21. That misses our mark of 10%.", "A harder search from other starts, begun on another potential, was made for 24 random cases of this sort. It changed none of 31 barriers by over 0.03 eV, and 2 more had a value in only one of the searches. Rearranged structures are only met by chance, and it met one over 0.1 eV below the usual search's lowest in 1 of those cases. In one its lowest site was 1.6 eV (20%) higher.", "In 15 random cases on flat metals, two more layers with a finer k-mesh and more vacuum changed barriers by a mean of 0.01 eV (2% of their mean size) and at most 0.03 eV, and adsorption energies by a mean of 0.04 eV (1% or less of their mean size) and at most 0.14 eV. In 1 case the larger cell gave no barrier. In one more the two cells' lowest sites were unlike structures, 2.8 eV apart.", "In 11 random cases on flat metals, a wider cell changed barriers by a mean of 0.01 eV (3% of their mean size) and at most 0.07 eV, and adsorption energies by a mean of 0.04 eV (1% of their mean size) and at most 0.11 eV. In one more the two cells' lowest sites were unlike structures, 1.1 eV apart."], "meanings": "An adsorption energy is from the clean slab and the free atom, and is negative where the atom binds. A barrier for hopping is the highest saddle on the lowest route that was found from the adatom's lowest site to a copy of it, less that site's energy. A structure counts as rearranged, and not as a site, if an atom of the slab has left its place, or if the adatom lies over 2 Å below where it would touch the slab from above (by covalent radii). The capping C isn't counted in that height, so a site may lie between the caps or under them. At a site the C may have moved to the next hollow, but not off the slab.", "doubts": ["Some of these results are doubtful; see the notes after them."], "not_found": ["The barrier for hopping in the easiest direction isn't given in RPBE, as RPBE's lowest route is at its top mostly a shift of the whole reconstructed layer, and not a move of the adatom. That route's top lies 0.77 eV above the site.", "The barrier for hopping in the easiest direction isn't given in r²SCAN+rVV10 and PBEsol, as C atoms away from the adatom have left their hollows, and their gain would count as its binding.", "The adsorption energy isn't given in r²SCAN+rVV10, PBEsol and RPBE, as the adatom seems to set off a change of the whole top layer, which the clean slab lacks.", "The adsorption energy in the rearranged structure isn't given in r²SCAN+rVV10, as the adatom seems to set off a change of the whole top layer, which the clean slab lacks."], "sites_and_saddles_in_r²SCAN+rVV10": {"lowest site": {"nearest_neighbours_A": "2 C at 1.81, 2 Cu at 2.54, 1 Cu at 2.59, 1 Cu at 2.71", "height_over_the_clean_slab's_outermost_atom_A": 0.95, "most_displaced_atom_of_the_slab": "C, by 1.83 Å, with its neighbours 2 Cu at 1.86, 1 Cu at 1.87, 3 Cu at 1.96 Å", "adatom's_Bader_charge_e": 0.42, "adatom's_Hirshfeld_moment_muB": 0.0, "atoms_around_the_adatom_A": "Ru 0.00 0.00 0.00; C 1.45 0.88 -0.64; C -1.45 0.88 -0.64; Cu 1.38 -0.40 -2.09; Cu -1.38 -0.40 -2.09; Cu 0.00 1.85 -1.80; Cu 0.00 -2.28 -1.47; Cu 2.55 1.88 -1.80; Cu -2.55 1.88 -1.80; Cu -2.54 -2.51 -1.96; Cu 2.54 -2.51 -1.96; Cu 0.00 -0.97 -4.06"}, "saddle of the hop, whose barrier isn't given": {"energy_over_the_lowest_site_eV": 1.29, "nearest_neighbours_A": "2 C at 1.82, 1 Cu at 2.61, 1 Cu at 2.63", "height_over_the_clean_slab's_outermost_atom_A": 1.15, "most_displaced_atom_of_the_slab": "C, by 1.75 Å, with its neighbours 1 Ru at 1.82, 1 Cu at 1.92, 1 Cu at 1.93, 1 Cu at 1.95 Å", "adatom's_Bader_charge_e": 0.53, "adatom's_Hirshfeld_moment_muB": 0.0, "adatom's_rough_share_of_the_motion_along_the_path": 0.77}, "other site 1": {"energy_over_the_lowest_site_eV": 0.023, "nearest_neighbours_A": "1 C at 1.84, 1 C at 1.88, 1 Cu at 2.47, 1 Cu at 2.54, 1 Cu at 2.58, 1 Cu at 2.67", "height_over_the_clean_slab's_outermost_atom_A": 0.82, "most_displaced_atom_of_the_slab": "C, by 1.73 Å, with its neighbours 1 Ru at 1.84, 1 Cu at 1.96, 1 Cu at 1.99, 1 Cu at 2.04 Å", "adatom's_Bader_charge_e": 0.39, "adatom's_Hirshfeld_moment_muB": 0.0}, "rearranged structure": {"energy_over_the_lowest_site_eV": -1.719, "nearest_neighbours_A": "1 C at 1.79, 1 C at 1.94, 1 Cu at 2.43, 1 Cu at 2.67", "height_over_the_clean_slab's_outermost_atom_A": 0.99, "most_displaced_atom_of_the_slab": "C, by 2.63 Å, with its neighbours 1 C at 1.30, 1 Cu at 1.95, 1 Cu at 2.02, 1 Cu at 2.09 Å", "adatom's_Bader_charge_e": 0.42, "adatom's_Hirshfeld_moment_muB": 0.0, "atoms_around_the_adatom_A": "Ru 0.00 0.00 0.00; C 1.21 1.10 -0.71; C 0.60 -1.82 -0.28; Cu 0.12 0.76 -2.31; Cu -2.15 0.61 -1.47; Cu -1.08 -1.52 -1.95; Cu 1.47 -1.39 -2.18; C 1.34 -2.82 -0.66; Cu 2.70 0.72 -1.93; Cu 1.40 2.83 -1.83; Cu -1.10 2.91 -2.03"}}, "in_the_other_searches": {"RPBE": {"lowest site": {"nearest_neighbours_A": "2 C at 1.83, 2 Cu at 2.58, 1 Cu at 2.62", "size_of_the_adatom's_moment_muB": 0.0}, "saddle of the easiest hop": {"nearest_neighbours_A": "1 C at 1.80, 1 C at 1.87, 1 Cu at 2.46, 1 C at 2.64, 1 Cu at 2.64, 1 Cu at 2.69", "size_of_the_adatom's_moment_muB": 0.0}}}, "clean_surface": {"work_function_eV": {"r²SCAN+rVV10": 5.76, "PBEsol": 5.71, "RPBE": 5.46}, "top_layer's_d_band_centre_from_the_Fermi_level_eV": {"r²SCAN+rVV10": {"Cu": -3.1}}}, "free_atom": {"moment_muB": {"r²SCAN+rVV10": 4.0, "PBEsol": 4.0, "RPBE": 4.0}}, "notes_on_the_results": {"doubts": ["The search in r²SCAN+rVV10 and RPBE ended with a site or path that DFT hadn't converged and that might change a barrier.", "In r²SCAN+rVV10 the routes are those of an earlier round of the search. The last round's corrected potential lost one of them, or put its site or top at a point that DFT hadn't converged, within 0.1 eV.", "RPBE converged on a lower minimum than the one given, which the search's last paths don't include, so it may have missed a lower site.", "The search met a structure in which the atom has gone beneath the surface, or displaced or reacted with its atoms, and which is 1.72 eV lower in r²SCAN+rVV10 and 1.61 eV lower in RPBE. So any barriers are those of a metastable adatom, and the barrier to that structure, which wasn't calculated, may be lower.", "In r²SCAN+rVV10 and RPBE a path between sites that is lower than the hop leads down into a rearranged structure, on the corrected potential. It wasn't counted as a hop, so the atom may well sink or react before it hops, and no rates are given."]}, "run_times": ["r²SCAN+rVV10 relaxation of a bulk metal in the DFT code (1 atoms): 8 s on 8 vCPUs (AMD EPYC).", "r²SCAN+rVV10 relaxation of a clean slab (68 atoms): 319 s on 16 vCPUs (AMD EPYC).", "search for sites and paths on the learned potential PET-MAD-S v1.6.0 (69 atoms): 6,763 s on 8 vCPUs (AMD EPYC).", "r²SCAN+rVV10 single points that steer the search in the DFT code, 42 runs (69 atoms): 73 to 826 s each on 16 vCPUs (AMD EPYC, AMD EPYC 9755, Intel Xeon, Intel Xeon 6975P-C, Intel Xeon Platinum 8488C).", "search for sites and paths on the learned potential PET-OMAD-S v1.0.0, corrected to the DFT points so far, 22 runs (69 atoms): 2,510 to 11,314 s each on 16 vCPUs (AMD EPYC, Intel Xeon).", "r²SCAN+rVV10 points that settle a minimum, and its search for lower states, in the DFT code, 3 runs (69 atoms): 556 to 760 s each on 16 vCPUs (AMD EPYC, Intel Xeon).", "r²SCAN+rVV10 points that settle a saddle, and its search for lower states, in the DFT code, 16 runs (69 atoms): 569 to 3,009 s each on 16 vCPUs (AMD EPYC 9755, Intel Xeon, Intel Xeon 6975P-C).", "r²SCAN+rVV10 single point of a clean slab, with the search for lower states, in the DFT code (68 atoms): 460 s on 16 vCPUs (AMD EPYC).", "r²SCAN+rVV10 states of a free atom in the DFT code (1 atoms): 40 s on 8 vCPUs (AMD EPYC).", "r²SCAN+rVV10 single points for the adatom's vibrations in the DFT code, 2 runs (69 atoms): 304 to 311 s each on 16 vCPUs (AMD EPYC 9755).", "PBEsol relaxation of a bulk metal in the DFT code (1 atoms): 7 s on 8 vCPUs (AMD EPYC).", "PBEsol relaxation of a clean slab, 2 runs (68 atoms): 23 to 349 s each on 16 vCPUs (AMD EPYC, Intel Xeon).", "PBEsol single point of a clean slab, with the search for lower states, in the DFT code (68 atoms): 359 s on 16 vCPUs (Intel Xeon).", "PBEsol states of a free atom in the DFT code (1 atoms): 14 s on 8 vCPUs (AMD EPYC).", "PBEsol points that settle a minimum, and its search for lower states, in the DFT code, 2 runs (69 atoms): 338 to 353 s each on 16 vCPUs (AMD EPYC 9755).", "PBEsol points that settle a saddle, and its search for lower states, in the DFT code, 2 runs (69 atoms): 486 to 515 s each on 16 vCPUs (AMD EPYC 9755, Intel Xeon 6975P-C).", "RPBE relaxation of a bulk metal in the DFT code (1 atoms): 6 s on 8 vCPUs (AMD EPYC).", "RPBE relaxation of a clean slab, 2 runs (68 atoms): 33 to 490 s each on 16 vCPUs (AMD EPYC, Intel Xeon).", "RPBE single point of a clean slab, with the search for lower states, in the DFT code (68 atoms): 625 s on 16 vCPUs (Intel Xeon).", "RPBE states of a free atom in the DFT code (1 atoms): 16 s on 8 vCPUs (AMD EPYC).", "RPBE points that settle a minimum, and its search for lower states, in the DFT code, 2 runs (69 atoms): 507 to 925 s each on 16 vCPUs (Intel Xeon 6975P-C).", "RPBE points that settle a saddle, and its search for lower states, in the DFT code, 2 runs (69 atoms): 549 to 643 s each on 16 vCPUs (AMD EPYC 9755, Intel Xeon 6975P-C).", "search for sites and paths on the learned potential PET-OMat-S v1.0.0, corrected to the DFT points so far (69 atoms): 11,080 s on 16 vCPUs (AMD EPYC).", "RPBE single points that steer the search in the DFT code, 6 runs (69 atoms): 175 to 202 s each on 16 vCPUs (AMD EPYC 9755, Intel Xeon 6975P-C).", "RPBE single points that steer the search in the DFT code, 26 runs (69 atoms): 10 to 30 s each on one H100.", "RPBE points that settle a saddle, and its search for lower states, in the DFT code, 17 runs (69 atoms): 30 to 89 s each on one H100.", "RPBE points that settle a minimum, and its search for lower states, in the DFT code, 5 runs (69 atoms): 32 to 54 s each on one H100."]}